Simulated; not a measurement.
{"formula": "C17H17BrN2", "space_group": "P-1", "property": "Bader charges", "method": {"name": "r²SCAN+rVV10, with Bader's analysis of the density", "program": "our DFT code", "known_error": "In our tests on over 100 crystals, our DFT code's and VASP's mean charges of an element differed by 0.01 e in the median, and by about 0.3 e at most, in perchlorates, where our DFT code's match a calculation with all the electrons."}, "notes": ["Sites are numbered by element in the order of the structure's list, and are given only where an element's atoms differ by 0.05 e or more.", "A Bader charge is not an oxidation state: in a salt it's usually smaller, and in an alloy it also counts how the atoms share the space.", "Our own script averages the atoms' charges, and gives any maximum of the density on a bond between two like atoms of a non-metal or metalloid to those atoms.", "The remaining notes are on the crystal's structure and ground state.", "In a crystal of molecules, the gap in r²SCAN+rVV10 was typically 35 to 45% narrower than by G₀W₀ in our tests."], "structure": {"cell": {"a": 6.95, "b": 9.215, "c": 11.274, "alpha": 76.17, "beta": 73.39, "gamma": 86.02}, "sites": [["C", "2i", 0.0055, 0.0031, 0.1555], ["C", "2i", 0.054, 0.3764, 0.2573], ["C", "2i", 0.0677, 0.0608, 0.6172], ["C", "2i", 0.0574, 0.9271, 0.2644], ["C", "2i", 0.0814, 0.4573, 0.3413], ["C", "2i", 0.1186, 0.4324, 0.1263], ["C", "2i", 0.1695, 0.9125, 0.8368], ["C", "2i", 0.1689, 0.5971, 0.2899], ["C", "2i", 0.212, 0.5717, 0.0748], ["C", "2i", 0.2401, 0.973, 0.6076], ["C", "2i", 0.2314, 0.6545, 0.1584], ["C", "2i", 0.2515, 0.8386, 0.2552], ["C", "2i", 0.2897, 0.9006, 0.718], ["C", "2i", 0.358, 0.3293, 0.8209], ["C", "2i", 0.3925, 0.6469, 0.4056], ["C", "2i", 0.3997, 0.3063, 0.6855], ["C", "2i", 0.4533, 0.2141, 0.9102], ["H", "2i", -0.0165, 0.2675, 0.2947], ["H", "2i", 0.0309, 0.1213, 0.5315], ["H", "2i", 0.0356, 0.4103, 0.4431], ["H", "2i", 0.0957, 0.3671, 0.0634], ["H", "2i", 0.1035, 0.9945, 0.0638], ["H", "2i", 0.2113, 0.8575, 0.9223], ["H", "2i", 0.1952, 0.3229, 0.8637], ["H", "2i", 0.2685, 0.6122, -0.0273], ["H", "2i", 0.3344, 0.9625, 0.5153], ["H", "2i", 0.2892, 0.3704, 0.6416], ["H", "2i", 0.3641, 0.9071, 0.2665], ["H", "2i", 0.3736, 0.6866, 0.4925], ["H", "2i", 0.3709, 0.1895, 0.6906], ["H", "2i", 0.3824, 0.5251, 0.4338], ["H", "2i", 0.402, 0.4423, 0.8178], ["H", "2i", 0.3963, 0.1021, 0.9225], ["H", "2i", 0.4119, 0.2399, 1.0041], ["N", "2i", 0.2188, 0.698, 0.3543], ["N", "2i", 0.3248, 0.7962, 0.1312], ["Br", "2i", 0.4732, 0.2183, 0.2915]], "relaxed_in": "r²SCAN+rVV10", "starting_structure": "a measured one from the Crystallography Open Database"}, "values": {"mean_charges_e": {"C": 0.09, "H": 0.04, "N": -1.08, "Br": -0.09}, "charges_of_unlike_sites_e": {"C1": -0.03, "C2": -0.05, "C3": -0.03, "C4": -0.02, "C5": -0.04, "C6": -0.04, "C7": -0.01, "C8": 0.32, "C9": -0.03, "C10": -0.01, "C11": 0.31, "C12": 0.64, "C13": -0.14, "C14": 0.0, "C15": 0.32, "C16": 0.0, "C17": 0.32, "H1": 0.05, "H2": 0.07, "H3": 0.08, "H4": 0.05, "H5": 0.08, "H6": 0.09, "H7": 0.02, "H8": 0.06, "H9": 0.07, "H10": 0.02, "H11": 0.05, "H12": 0.01, "H13": 0.0, "H14": 0.02, "H15": 0.01, "H16": 0.01, "H17": 0.03}, "mean_basin_volumes_Å3": {"C": 9.8, "H": 6.5, "N": 11.0, "Br": 36.6}}, "ground_state": {"method": "r²SCAN+rVV10", "program": "our DFT code", "energy_above_hull_meV_per_atom": 213, "magnetic_order": "none"}, "run_times": {"this_property": ["Our DFT code, r²SCAN+rVV10 single point with Bader charges (74 atoms, 60 k-points): 39 s on 16 vCPUs (AMD EPYC)."]}}